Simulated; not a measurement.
{"formula": "Mn3Fe5", "space_group": "Pmm2", "property": "relaxed structure and formation energy", "method": {"name": "r²SCAN", "program": "dft", "known_error": "On magnetic metals in our tests, it missed measured formation enthalpies by 0.08 eV per atom and volumes by 2% on average. Its competing phases and elements may have used any of our builds. Put on one zero, their energies agreed within 0.13 meV per atom in nine of ten, but about one magnetic run in fifty ended in another state."}, "notes": ["A learned potential took the relaxation's first steps, and DFT finished it. No distortion of lower symmetry was looked for, except any that an order of spins or orbitals brings, so the crystal may be unstable against one.", "The hull is built from a list of measured and predicted phases of these elements, in the same method. Most of those were relaxed by a learned potential and then loosely by DFT, which in a few left the potential's cell as it was.", "In our tests the cohesive energies of 22 transition metals missed by 0.4 eV per atom on average, and a compound carries its elements' errors in proportion.", "The states at the Fermi level are averaged over about 0.1 eV.", "A label such as Mn1 counts that element's sites, in the structure's order.", "The formation energy is relative to antiferromagnetic δ-Mn (lower in r²SCAN than its usual form) and ferromagnetic bcc Fe.", "Our list of phases has no other structure of this formula, so none was compared.", "r²SCAN puts the magnetic metals Cr, Fe and Co too low in energy beside many of their compounds, so one that has been made can seem unstable, most of all where that element is among its competing phases. In our tests, the formation energies of CoSb, Co₂P, Zr₂Co, HfCo₂, FeGe, FeSi and Cr₃Si lay about 0.1 to 0.2 eV per atom above measured ones, but those of Pt's alloys with Cr or Fe (CrPt₃, FePt, FePt₃ and Fe₃Pt) lay about as far below.", "r²SCAN can give a metal moments that are too large, or that the real one lacks, and can choose the wrong order.", "r²SCAN's large moments on Mn made several metals' volumes over 5% too large in our tests."], "structure": {"cell": {"a": 2.933, "b": 5.928, "c": 5.729}, "sites": [["Mn", "1a", 0, 0, 0], ["Mn", "2h", 0.5, 0.2523, 0.2463], ["Fe", "1a", 0, 0, 0.5155], ["Fe", "1b", 0, 0.5, 0.5081], ["Fe", "1b", 0, 0.5, 0.9871], ["Fe", "2h", 0.5, 0.2571, 0.7388]], "relaxed_in": "r²SCAN", "before_relaxation": {"source": "a calculated one from the Alexandria database", "space_group": "Pmm2", "cell": {"a": 2.828, "b": 5.637, "c": 5.672}, "sites": [["Mn", "1a", 0, 0, 0], ["Mn", "2h", 0.5, 0.2481, 0.2376], ["Fe", "1a", 0, 0, 0.4919], ["Fe", "1b", 0, 0.5, 0.4914], ["Fe", "1b", 0, 0.5, 0.992], ["Fe", "2h", 0.5, 0.2492, 0.7405]]}}, "values": {"formation_energy_eV_per_atom": 0.057, "energy_above_hull_meV_per_atom": 57, "cohesive_energy_eV_per_atom": 4.07, "band_gap_eV": 0.0, "states_at_fermi_level_per_eV_per_atom": 0.84, "unenhanced_sommerfeld_coefficient_mJ_per_K2_per_mol_of_atoms": 1.98, "density_g_per_cm3": 7.4, "volume_Å3_per_atom": 12.45, "magnetic_order": "antiferromagnetic", "kind_of_order_is_decided_in_this_method": true, "net_moment_μB_per_formula_unit": 0.0, "dimensions_of_bonding": 3, "is_polar": true, "nearest_neighbours_Å": {"Fe–Fe": 2.44, "Mn–Mn": 2.53}, "neighbours": {"Mn1": "6 Mn (4 at 2.53 and 2 at 2.93 Å) and 8 Fe at 2.59 to 2.96 Å", "Mn2": "6 Mn (2 at 2.53 and 4 at 2.93 to 2.99 Å) and 8 Fe at 2.55 to 2.91 Å", "Fe1": "8 Fe (4 at 2.47, 2 at 2.93 and 2 at 2.96 Å) and 6 Mn (4 at 2.60, 1 at 2.78 and 1 at 2.95 Å)", "Fe2": "10 Fe (4 at 2.44 and 6 at 2.74 to 2.98 Å) and 4 Mn at 2.56 Å", "Fe3": "8 Fe at 2.50 to 2.98 Å and 6 Mn (4 at 2.55 and 2 at 2.96 Å)", "Fe4": "9 Fe (6 at 2.44 to 2.50 and 3 at 2.88 to 2.93 Å) and 4 Mn (2 at 2.59, 1 at 2.82 and 1 at 2.91 Å)"}, "lowest_mixture_of_other_formulas": [{"formula": "Fe", "share_of_atoms": 0.625}, {"formula": "Mn", "share_of_atoms": 0.375}], "energy_above_that_mixture_meV_per_atom": 57}, "run_times": {"relaxation_and_ground_state": ["The learned potential PET-OMat, first guess at the structure, which DFT may not use (8 atoms): 8 s on 4 vCPUs (Intel Xeon).", "r²SCAN single point, 6 runs (8 atoms, spin-polarised): from 79 s (450 k-points, light settings) to 3.4 min (108 k-points) on 4 vCPUs, summing to 14 min.", "r²SCAN relaxation, 5 runs (spin-polarised): from 19 s (8 atoms, 400 k-points, 5 steps) to 69 s (16 atoms, 200 k-points, 10 steps) on 16 vCPUs (AMD EPYC), summing to 3.1 min.", "r²SCAN single point, 30 runs (8 atoms, spin-polarised, light settings): from 21 s to 45 s (both of those: 450 k-points) on 4 vCPUs (AMD EPYC), summing to 14 min.", "r²SCAN single point, 40 runs (spin-polarised): from 9 s to 33 s (both of those: 8 atoms, 450 k-points, light settings) on 16 vCPUs, summing to 11 min.", "r²SCAN single point with band energies (16 atoms, 432 k-points, bands at 228 k-points, spin-polarised): 2.7 min on 16 vCPUs (Intel Xeon).", "Together these used 6.4 vCPU-hours."]}}